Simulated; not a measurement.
{"material": "amorphous GeO₂", "defect": "Hf in place of Ge", "method": "These results are calculated by density functional theory, in the hybrid HSE06 unless a key names another functional. The film is modelled by 6 periodic cells, with no surface, which were chosen from 11 for a low energy and a wide gap. First the learned potential PET-MAD-S 1.6 quenched them from the melt at about 60 K/ps, with springs to keep hot anions from pairing. r²SCAN then aged each by keeping whichever of over 100 local disturbances lowered it, and r²SCAN+rVV10 relaxed it to zero stress. Plain r²SCAN then relaxed its atoms once more. Each site is a random Ge atom of a cell. The film only relaxes about the defect, and isn't melted or annealed with it, so an impurity that was there during growth may be bonded otherwise. Our plane-wave PAW DFT code relaxed each charge at fixed volume and spin, first in r²SCAN (500 eV) from distorted starts and from the neighbouring charges' structures, and then in HSE06 (450 eV) from the best of those, at the k-point (¼, ¼, ¼), with Γ too for the band edges. Spin–orbit coupling and zero-point motion are left out. Charged cells have Kumagai and Oba's correction, and vertical levels that of Gake et al., both in our own code, with the film's dielectric constants from perturbation theory in r²SCAN, at Γ in one to three of its cells.", "known_error": "In our tests, mostly on vacancies, H and main-group guests in oxides and nitrides, a site's thermodynamic level in HSE06 moved by 0.05 eV in VASP at the same structures (root mean square), by 0.2 in a cell four times as large, and by 0.2 with 60% more starts, which moved a mean of six sites by 0.1. Most hardly moved, and a few by 1 eV or more. Those starts moved HSE06's vertical levels by 0.4 eV, and formation energies in both HSE06 and r²SCAN by 0.2, apart from two sites in Si₃N₄. Where we compared them, HSE06's gaps of such cells lay from about 1.5 eV under measured ones (SiO₂ and AlN) to about 1 over (Nb₂O₅), so whether a level near an edge is in a real film's gap isn't settled.", "check_against_measurements": "In HSE06, eleven vertical levels in amorphous oxides were 0.9 eV from measured absorption, photoemission and detrapping energies (root mean square), which misses our bar of 0.6, though an absorption also has the attraction that these leave out. The error in a change was 1.2 eV, against 2.1 for predicting none. HSE06's thermodynamic levels in two silicate glasses failed against redox potentials in melts: under 80% of pairs were in order, and changes were worse than predicting none. A melt compensates each charge and these cells don't, and the errors follow the defect's charge, by about 1 eV for each unit.", "definitions": "A level is the Fermi level at which two relaxed charges are equal in energy, whatever barrier lies between them. A vertical level keeps the atoms of its first charge, and has no attraction between electron and hole. Each method's edges are its own highest filled and lowest empty levels of the same cell with nothing added. They can be tail states, and they and the film's own traps can lie on the miscoordinated atoms that a fast quench leaves. U is the level at which a charge gains an electron less that at which it loses one. It is given only at sites where every carrier is on or beside the defect, and the spin on the Hf changes in both steps with no bond between anions made or broken, so its mean needn't be the difference of the mean levels. A carrier counts as spread if under about half of it lies in a sphere of 15 atoms' volume. So small a cell can't hold a shallow, hydrogen-like state. A state with no unpaired electron is spin-restricted. Each method has its own state of each charge, which is the lowest that it found, except that one with a spread carrier has to be 0.7 eV lower to count, and one with a carrier trapped elsewhere 0.5 eV. Charges that weren't tried can be lower, as the film itself can trap further carriers. A bond is any contact within 0.45 Å of the covalent radii's sum that no third atom bridges at over 80°. Formation energies have the Fermi level at the method's own valence edge, and exchange atoms with hcp Hf and Ge. They leave out what the glass itself gained, where undoing the defect shows a gain. If the Hf held all the change, its formal valence would be the charge plus 4.", "charges_tried": ["+1", "0", "−1"], "sites": 6, "levels": [{"charges": "+1/0", "above_valence_edge_in_hse06_ev": {"mean": 0.86, "standard_deviation": 0.29, "sites": 6}, "below_conduction_edge_in_hse06_ev": {"mean": 4.36, "standard_deviation": 0.36, "sites": 6}, "above_valence_edge_by_site_in_hse06_ev": [0.63, 0.7, 0.79, 1.36, 1.05, 0.63], "above_valence_edge_where_all_carriers_are_on_or_beside_the_defect_in_hse06_ev": {"mean": 0.89, "standard_deviation": 0.31, "sites": 5}, "above_valence_edge_in_r2scan_ev": {"mean": 0.12, "standard_deviation": 0.27, "sites": 6}, "notes_on_hse06": ["At 5 of the 6 sites the spin changes on the atoms beside the Hf, and hardly on the Hf itself.", "At 1 of the 6 sites a carrier lies mainly on the film's atoms beyond the defect's first neighbours at charge +1, in a trap that the film has anyway or that the defect made."]}, {"charges": "0/−1", "above_valence_edge_in_hse06_ev": {"mean": 5.54, "standard_deviation": 0.53, "sites": 3}, "below_conduction_edge_in_hse06_ev": {"mean": -0.31, "standard_deviation": 0.4, "sites": 3}, "above_valence_edge_by_site_in_hse06_ev": [6.07, null, 5.54, 5.0, null, null], "above_valence_edge_in_r2scan_ev": {"mean": 4.24, "standard_deviation": 0.34, "sites": 2}, "notes_on_hse06": ["At 3 of the 6 sites a carrier lies mainly on the film's atoms beyond the defect's first neighbours at charge −1, in a trap that the film has anyway or that the defect made.", "At 3 of the 6 sites there is no value, as a carrier is spread over the cell at charge −1.", "At 2 of the 6 sites it lies above the conduction edge, so charge −1 is at best metastable."]}], "vertical_levels": [{"from_charge": "+1", "to_charge": "0", "above_valence_edge_in_hse06_ev": {"mean": 3.07, "standard_deviation": 0.47, "sites": 5}, "below_conduction_edge_in_hse06_ev": {"mean": 2.14, "standard_deviation": 0.55, "sites": 5}, "above_valence_edge_by_site_in_hse06_ev": [2.58, null, 3.1, 3.77, 3.18, 2.7], "notes_on_hse06": ["At 1 of the 6 sites there is no value, as a carrier lay away from the defect, the orbital nearest the gap wasn't the defect's, the changed state wasn't found on it, or a calculation failed. The mean leaves such sites out."]}, {"from_charge": "0", "to_charge": "+1", "above_valence_edge_in_hse06_ev": {"mean": -0.36, "sites": 1}, "below_conduction_edge_in_hse06_ev": {"mean": 5.56, "sites": 1}, "above_valence_edge_by_site_in_hse06_ev": [null, null, null, null, -0.36, null], "notes_on_hse06": ["At 5 of the 6 sites there is no value, as a carrier lay away from the defect, the orbital nearest the gap wasn't the defect's, the changed state wasn't found on it, or a calculation failed. The mean leaves such sites out.", "At 1 of the 6 sites it lies within the valence band."]}], "states_in_hse06": [{"charge": "+1", "sites_by_where_its_carriers_lie": {"on or beside the defect": 5, "some trapped elsewhere in the film": 1}, "sites_where_it_is_the_lowest_of_the_charges_tried_somewhere_in_the_gap": 6, "sites_by_unpaired_electrons": {"1": 6}, "sites_by_element_with_most_spin": {"O": 6}, "the_guests_spin_and_bonds_are_of": "the 5 of these sites with no carrier elsewhere", "spin_on_the_added_Hf_where_the_state_has_unpaired_electrons": {"mean": -0.02, "standard_deviation": 0.0, "sites": 5}, "bonds_of_the_added_Hf": {"O": {"mean_number": 5.8, "mean_length_angstrom": 2.11}}, "formation_energy_in_r2scan_ev": {"mean": -5.19, "standard_deviation": 0.38, "sites": 6}}, {"charge": "0", "sites_where_it_is_the_lowest_of_the_charges_tried_somewhere_in_the_gap": 6, "sites_by_unpaired_electrons": {"0": 6}, "bonds_of_the_added_Hf": {"O": {"mean_number": 4.7, "mean_length_angstrom": 2.04}}, "formation_energy_in_r2scan_ev": {"mean": -5.08, "standard_deviation": 0.32, "sites": 6}}, {"charge": "−1", "sites_by_where_its_carriers_lie": {"some trapped elsewhere in the film": 3, "some spread over the cell": 3}, "sites_where_it_is_the_lowest_of_the_charges_tried_somewhere_in_the_gap": 1, "sites_by_unpaired_electrons": {"1": 3}, "sites_by_element_with_most_spin": {"Ge": 3}, "spin_on_the_added_Hf_where_the_state_has_unpaired_electrons": {"mean": 0.01, "standard_deviation": 0.0, "sites": 3}, "bonds_of_the_added_Hf": {"O": {"mean_number": 4.7, "mean_length_angstrom": 1.99}}, "formation_energy_in_r2scan_ev": {"mean": -0.52, "standard_deviation": 0.68, "sites": 2}}], "film": {"cells": 6, "atoms_in_a_cell": {"Ge": 36, "O": 72}, "atoms_of_all_its_cells_by_number_of_bonds_in_r2scan": {"Ge": {"4": 215, "5": 1}, "O": {"2": 431, "3": 1}}, "density_in_r2scan_rvv10_g_per_cm3": 3.62, "static_dielectric_constant_in_r2scan": 5.36, "electronic_dielectric_constant_in_r2scan": 2.6, "gap_in_hse06_ev": 5.22, "gap_in_r2scan_ev": 3.94, "cells_found_to_trap_one_hole_stably_with_nothing_added_in_hse06": "6 of 6", "level_of_that_hole_above_valence_edge_in_hse06_ev": {"mean": 0.5, "standard_deviation": 0.11, "sites": 6}, "cells_found_to_trap_one_electron_stably_with_nothing_added_in_hse06": "1 of 6"}, "run_times": ["a batch of r²SCAN relaxations in our DFT code, 67 runs (108 atoms): 17 to 1,270 s each on 16 vCPUs (AMD EPYC).", "a batch of r²SCAN single points in our DFT code, 6 runs (108 atoms): 11 to 20 s each on 16 vCPUs (AMD EPYC).", "a batch of HSE06 relaxations in our DFT code, 31 runs (108 atoms): 90 to 3,182 s each on 16 vCPUs (AMD EPYC).", "a batch of HSE06 single points in our DFT code, 11 runs (108 atoms): 38 to 683 s each on 16 vCPUs (AMD EPYC)."]}